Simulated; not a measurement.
{"material": "amorphous Sc₀.₈Ti₀.₂O₁.₆ on GaN", "family": "amorphous insulators on GaN and silicon carbide", "design": {"channel": "GaN", "host": "Sc", "guest": "Ti", "share": 0.2, "nitrogen": 0}, "what": "one periodic stack of amorphous Sc₀.₈Ti₀.₂O₁.₆ and GaN(0001), with two interfaces", "formula": "Ga120Sc36Ti9H18N120O81", "method": "Quenched from the melt with the learned potential PET-MAD, and partly relaxed in r²SCAN with the channel's inner planes held. The barriers use this stack's line-up, HSE06 edges for the channel, and dielectric-dependent PBE0 edges for the vibrating glass. The channel is two mirrored halves, whose backs are capped with hydrogen and face each other across a gap.", "check_against_measurements": {"summary": "Barriers for holes were compared with 18 photoemission values from three groups, mostly of simple oxides on GaN. A change of insulator within one group's values was 0.63 eV off, against 1.03 eV for predicting no change, but among the metal oxides alone it was hardly better than predicting no change. Barriers for electrons failed the same check (1.6 eV off, no better than no change), and oxynitrides, the interface's own dipole and the other properties are unchecked.", "properties": {"barrier for holes": {"bar": "missed, with an error in a change of 0.63 eV, where 0.5 was allowed and predicting no change gives 1.03", "least_change_taken_as_resolved": "0.65 eV"}}, "failed": {"barrier for electrons": "an error in a change of 1.63 eV, against a bar of 0.50 and 1.60 for predicting no change"}}, "known_limit": "Against 12 measured cases on GaN and SiC, ten of this method's conduction edges were within about 0.8 eV, as often high as low. MgO's was about 3 eV too low, and that of an oxide of Al and Ti 1.5 eV too high. So a change in the barrier for electrons between insulators was no better than predicting none.", "caveats": ["By our own rule, a cell is partly crystallised if its cations' strongest Bragg peak is over half a perfect crystal's. Glassy ones have 0.15 to 0.4 of it, and some lie between.", "The hybrid's gaps of these glasses can miss those of real films by about 2 eV either way. Silica's is 9.9 eV against a measured 8.9 (Afanas'ev and Stesmans, 2000), and MgO's barriers on GaN are 2.3 eV for holes and 0.1 for electrons, against a measured 1.2 and 2.8 (Supardan and colleagues, 2019)."], "quench_ps": 13.8, "partly_crystallised": false, "strongest_bragg_peak_of_the_cations": 0.193, "barriers_ev": {"electrons": 1.536, "holes": 0.846}, "r2scan_gap_at_one_k_point_ev": 2.328, "largest_force_left_ev_angstrom": 0.124, "structure_from_learned_potential": {"lattice_angstrom": [[9.567, 5.524, 0.0], [-9.567, 5.524, 0.0], [0.0, 0.0, 46.852]], "sites_fractional": [["Ga", 0.0015, 0.5015, 0.5966], ["Ga", 0.1704, 0.8316, 0.5995], ["Ga", 0.0011, 0.9973, 0.5988], ["Ga", 0.1683, 0.3318, 0.5976], ["Ga", 0.3361, 0.6662, 0.5975], ["Ga", 0.337, 0.1654, 0.599], ["Ga", 0.502, 0.5009, 0.599], ["Ga", 0.6717, 0.8342, 0.5998], ["Ga", 0.5008, 0.9983, 0.5971], ["Ga", 0.6661, 0.3307, 0.5984], ["Ga", 0.8348, 0.6672, 0.5984], ["Ga", 0.8332, 0.1651, 0.5971], ["N", 0.1695, 0.6662, 0.5843], ["N", 0.3333, 0.9982, 0.5848], ["N", 0.1686, 0.165, 0.5854], ["N", 0.3342, 0.4983, 0.5852], ["N", 0.5053, 0.8336, 0.5848], ["N", 0.5, 0.3335, 0.585], ["N", 0.669, 0.6675, 0.5849], ["N", 0.8359, 0.9995, 0.5851], ["N", 0.6666, 0.1652, 0.5847], ["N", 0.8327, 0.4984, 0.5849], ["N", 0.004, 0.8321, 0.5854], ["N", 0.0023, 0.3338, 0.5845], ["Ga", 0.1673, 0.6671, 0.543], ["Ga", 0.3328, 0.9996, 0.5433], ["Ga", 0.167, 0.1661, 0.5436], ["Ga", 0.3338, 0.4998, 0.5433], ["Ga", 0.5014, 0.8335, 0.5433], ["Ga", 0.4998, 0.3335, 0.5435], ["Ga", 0.6669, 0.667, 0.5435], ["Ga", 0.8334, 0.9993, 0.5434], ["Ga", 0.6665, 0.1667, 0.543], ["Ga", 0.8328, 0.4998, 0.5432], ["Ga", 0.0008, 0.8331, 0.5436], ["Ga", 0.0005, 0.3335, 0.543], ["N", 0.0, 0.5, 0.5298], ["N", 0.1667, 0.8333, 0.5298], ["N", 0.0, 0.0, 0.5298], ["N", 0.1667, 0.3333, 0.5298], ["N", 0.3333, 0.6667, 0.5298], ["N", 0.3333, 0.1667, 0.5298], ["N", 0.5, 0.5, 0.5298], ["N", 0.6667, 0.8333, 0.5298], ["N", 0.5, 0.0, 0.5298], ["N", 0.6667, 0.3333, 0.5298], ["N", 0.8333, 0.6667, 0.5298], ["N", 0.8333, 0.1667, 0.5298], ["Ga", 0.0, 0.5, 0.488], ["Ga", 0.1667, 0.8333, 0.488], ["Ga", 0.0, 0.0, 0.488], ["Ga", 0.1667, 0.3333, 0.488], ["Ga", 0.3333, 0.6667, 0.488], ["Ga", 0.3333, 0.1667, 0.488], ["Ga", 0.5, 0.5, 0.488], ["Ga", 0.6667, 0.8333, 0.488], ["Ga", 0.5, 0.0, 0.488], ["Ga", 0.6667, 0.3333, 0.488], ["Ga", 0.8333, 0.6667, 0.488], ["Ga", 0.8333, 0.1667, 0.488], ["N", 0.1667, 0.6667, 0.4743], ["N", 0.3333, 1.0, 0.4743], ["N", 0.1667, 0.1667, 0.4743], ["N", 0.3333, 0.5, 0.4743], ["N", 0.5, 0.8333, 0.4743], ["N", 0.5, 0.3333, 0.4743], ["N", 0.6667, 0.6667, 0.4743], ["N", 0.8333, 1.0, 0.4743], ["N", 0.6667, 0.1667, 0.4743], ["N", 0.8333, 0.5, 0.4743], ["N", 0.0, 0.8333, 0.4743], ["N", 1.0, 0.3333, 0.4743], ["Ga", 0.1667, 0.6667, 0.4326], ["Ga", 0.3333, 1.0, 0.4326], ["Ga", 0.1667, 0.1667, 0.4326], ["Ga", 0.3333, 0.5, 0.4326], ["Ga", 0.5, 0.8333, 0.4326], ["Ga", 0.5, 0.3333, 0.4326], ["Ga", 0.6667, 0.6667, 0.4326], ["Ga", 0.8333, 1.0, 0.4326], ["Ga", 0.6667, 0.1667, 0.4326], ["Ga", 0.8333, 0.5, 0.4326], ["Ga", 0.0, 0.8333, 0.4326], ["Ga", 1.0, 0.3333, 0.4326], ["N", 0.0, 0.5, 0.4189], ["N", 0.1667, 0.8333, 0.4189], ["N", 0.0, 0.0, 0.4189], ["N", 0.1667, 0.3333, 0.4189], ["N", 0.3333, 0.6667, 0.4189], ["N", 0.3333, 0.1667, 0.4189], ["N", 0.5, 0.5, 0.4189], ["N", 0.6667, 0.8333, 0.4189], ["N", 0.5, 0.0, 0.4189], ["N", 0.6667, 0.3333, 0.4189], ["N", 0.8333, 0.6667, 0.4189], ["N", 0.8333, 0.1667, 0.4189], ["Ga", 0.0, 0.5, 0.3771], ["Ga", 0.1667, 0.8333, 0.3771], ["Ga", 0.0, 0.0, 0.3771], ["Ga", 0.1667, 0.3333, 0.3771], ["Ga", 0.3333, 0.6667, 0.3771], ["Ga", 0.3333, 0.1667, 0.3771], ["Ga", 0.5, 0.5, 0.3771], ["Ga", 0.6667, 0.8333, 0.3771], ["Ga", 0.5, 0.0, 0.3771], ["Ga", 0.6667, 0.3333, 0.3771], ["Ga", 0.8333, 0.6667, 0.3771], ["Ga", 0.8333, 0.1667, 0.3771], ["N", 0.1667, 0.6667, 0.3635], ["N", 0.3333, 1.0, 0.3635], ["N", 0.1667, 0.1667, 0.3635], ["N", 0.3333, 0.5, 0.3635], ["N", 0.5, 0.8333, 0.3635], ["N", 0.5, 0.3333, 0.3635], ["N", 0.6667, 0.6667, 0.3635], ["N", 0.8333, 1.0, 0.3635], ["N", 0.6667, 0.1667, 0.3635], ["N", 0.8333, 0.5, 0.3635], ["N", 0.0, 0.8333, 0.3635], ["N", 1.0, 0.3333, 0.3635], ["H", 0.3333, 1.0, 0.3417], ["H", 0.1667, 0.1667, 0.3417], ["H", 0.3333, 0.5, 0.3417], ["H", 0.5, 0.8333, 0.3417], ["H", 0.6667, 0.6667, 0.3417], ["H", 0.6667, 0.1667, 0.3417], ["H", 0.8333, 0.5, 0.3417], ["H", 0.0, 0.8333, 0.3417], ["H", 1.0, 0.3333, 0.3417], ["Ga", 0.0008, 0.505, 0.0011], ["Ga", 0.1705, 0.8393, 0.0015], ["Ga", 0.0023, 0.0037, 0.0001], ["Ga", 0.1701, 0.3389, 0.0006], ["Ga", 0.3352, 0.6699, 0.0007], ["Ga", 0.3356, 0.1698, 0.9991], ["Ga", 0.5024, 0.5042, 0.0004], ["Ga", 0.6715, 0.8371, 0.9989], ["Ga", 0.5043, 0.004, 0.9974], ["Ga", 0.6659, 0.3348, 0.0028], ["Ga", 0.8366, 0.6707, 0.9999], ["Ga", 0.8338, 0.1713, 0.9987], ["N", 0.1693, 0.6706, 0.0141], ["N", 0.3398, 0.0057, 0.0133], ["N", 0.1687, 0.1697, 0.013], ["N", 0.3361, 0.5034, 0.0144], ["N", 0.5042, 0.8375, 0.0124], ["N", 0.498, 0.3363, 0.0142], ["N", 0.6689, 0.6702, 0.0131], ["N", 0.8364, 0.0056, 0.0131], ["N", 0.6668, 0.1669, 0.014], ["N", 0.8334, 0.5042, 0.0147], ["N", 0.0026, 0.8384, 0.0142], ["N", 0.0017, 0.3366, 0.013], ["Ga", 0.1672, 0.6671, 0.0556], ["Ga", 0.3353, 0.0013, 0.0551], ["Ga", 0.1671, 0.1668, 0.0551], ["Ga", 0.3339, 0.5004, 0.0557], ["Ga", 0.5011, 0.8346, 0.0547], ["Ga", 0.4991, 0.3335, 0.0556], ["Ga", 0.6671, 0.6673, 0.0551], ["Ga", 0.8337, 0.0009, 0.055], ["Ga", 0.6664, 0.1656, 0.0553], ["Ga", 0.8335, 0.501, 0.0559], ["Ga", 0.0002, 0.834, 0.0556], ["Ga", 0.9998, 0.3332, 0.0551], ["N", 0.0, 0.5, 0.0691], ["N", 0.1667, 0.8333, 0.0691], ["N", 0.0, 0.0, 0.0691], ["N", 0.1667, 0.3333, 0.0691], ["N", 0.3333, 0.6667, 0.0691], ["N", 0.3333, 0.1667, 0.0691], ["N", 0.5, 0.5, 0.0691], ["N", 0.6667, 0.8333, 0.0691], ["N", 0.5, 0.0, 0.0691], ["N", 0.6667, 0.3333, 0.0691], ["N", 0.8333, 0.6667, 0.0691], ["N", 0.8333, 0.1667, 0.0691], ["Ga", 0.0, 0.5, 0.1109], ["Ga", 0.1667, 0.8333, 0.1109], ["Ga", 0.0, 0.0, 0.1109], ["Ga", 0.1667, 0.3333, 0.1109], ["Ga", 0.3333, 0.6667, 0.1109], ["Ga", 0.3333, 0.1667, 0.1109], ["Ga", 0.5, 0.5, 0.1109], ["Ga", 0.6667, 0.8333, 0.1109], ["Ga", 0.5, 0.0, 0.1109], ["Ga", 0.6667, 0.3333, 0.1109], ["Ga", 0.8333, 0.6667, 0.1109], ["Ga", 0.8333, 0.1667, 0.1109], ["N", 0.1667, 0.6667, 0.1245], ["N", 0.3333, 1.0, 0.1245], ["N", 0.1667, 0.1667, 0.1245], ["N", 0.3333, 0.5, 0.1245], ["N", 0.5, 0.8333, 0.1245], ["N", 0.5, 0.3333, 0.1245], ["N", 0.6667, 0.6667, 0.1245], ["N", 0.8333, 1.0, 0.1245], ["N", 0.6667, 0.1667, 0.1245], ["N", 0.8333, 0.5, 0.1245], ["N", 0.0, 0.8333, 0.1245], ["N", 1.0, 0.3333, 0.1245], ["Ga", 0.1667, 0.6667, 0.1663], ["Ga", 0.3333, 1.0, 0.1663], ["Ga", 0.1667, 0.1667, 0.1663], ["Ga", 0.3333, 0.5, 0.1663], ["Ga", 0.5, 0.8333, 0.1663], ["Ga", 0.5, 0.3333, 0.1663], ["Ga", 0.6667, 0.6667, 0.1663], ["Ga", 0.8333, 1.0, 0.1663], ["Ga", 0.6667, 0.1667, 0.1663], ["Ga", 0.8333, 0.5, 0.1663], ["Ga", 0.0, 0.8333, 0.1663], ["Ga", 1.0, 0.3333, 0.1663], ["N", 0.0, 0.5, 0.18], ["N", 0.1667, 0.8333, 0.18], ["N", 0.0, 0.0, 0.18], ["N", 0.1667, 0.3333, 0.18], ["N", 0.3333, 0.6667, 0.18], ["N", 0.3333, 0.1667, 0.18], ["N", 0.5, 0.5, 0.18], ["N", 0.6667, 0.8333, 0.18], ["N", 0.5, 0.0, 0.18], ["N", 0.6667, 0.3333, 0.18], ["N", 0.8333, 0.6667, 0.18], ["N", 0.8333, 0.1667, 0.18], ["Ga", 0.0, 0.5, 0.2217], ["Ga", 0.1667, 0.8333, 0.2217], ["Ga", 0.0, 0.0, 0.2217], ["Ga", 0.1667, 0.3333, 0.2217], ["Ga", 0.3333, 0.6667, 0.2217], ["Ga", 0.3333, 0.1667, 0.2217], ["Ga", 0.5, 0.5, 0.2217], ["Ga", 0.6667, 0.8333, 0.2217], ["Ga", 0.5, 0.0, 0.2217], ["Ga", 0.6667, 0.3333, 0.2217], ["Ga", 0.8333, 0.6667, 0.2217], ["Ga", 0.8333, 0.1667, 0.2217], ["N", 0.1667, 0.6667, 0.2354], ["N", 0.3333, 1.0, 0.2354], ["N", 0.1667, 0.1667, 0.2354], ["N", 0.3333, 0.5, 0.2354], ["N", 0.5, 0.8333, 0.2354], ["N", 0.5, 0.3333, 0.2354], ["N", 0.6667, 0.6667, 0.2354], ["N", 0.8333, 1.0, 0.2354], ["N", 0.6667, 0.1667, 0.2354], ["N", 0.8333, 0.5, 0.2354], ["N", 0.0, 0.8333, 0.2354], ["N", 1.0, 0.3333, 0.2354], ["H", 0.3333, 1.0, 0.2572], ["H", 0.1667, 0.1667, 0.2572], ["H", 0.3333, 0.5, 0.2572], ["H", 0.5, 0.8333, 0.2572], ["H", 0.6667, 0.6667, 0.2572], ["H", 0.6667, 0.1667, 0.2572], ["H", 0.8333, 0.5, 0.2572], ["H", 0.0, 0.8333, 0.2572], ["H", 1.0, 0.3333, 0.2572], ["O", 0.1811, 0.7983, 0.6386], ["O", 0.5463, 0.8959, 0.9004], ["O", 0.5039, 0.9985, 0.957], ["O", 0.0615, 0.2743, 0.9077], ["O", 0.343, 0.959, 0.6874], ["Sc", 0.5235, 0.7754, 0.8134], ["Ti", 0.9756, 0.3486, 0.8899], ["Sc", 0.6674, 0.837, 0.8792], ["O", 0.847, 0.19, 0.6361], ["O", 0.1791, 0.8499, 0.9624], ["O", 0.892, 0.0381, 0.6904], ["O", 0.4938, 0.5006, 0.9597], ["Sc", 0.1235, 0.8787, 0.883], ["Sc", 0.3368, 0.9987, 0.9375], ["O", 0.0435, 0.5085, 0.8079], ["O", 0.6427, 0.3218, 0.6373], ["O", 0.825, 0.2634, 0.7344], ["Sc", 0.2794, 0.2114, 0.7958], ["O", 0.7609, 0.4399, 0.8563], ["O", 0.005, 0.4968, 0.6368], ["O", 0.1226, 0.6611, 0.6951], ["O", 0.6636, 0.6502, 0.8842], ["Sc", 0.9942, 0.6579, 0.6613], ["O", 0.3329, 0.157, 0.6386], ["Ti", 0.3565, 0.8339, 0.6561], ["O", 0.4429, 0.8974, 0.8018], ["O", 0.5147, 0.0998, 0.7473], ["O", 0.774, 0.2238, 0.9057], ["O", 0.3828, 0.5063, 0.7312], ["O", 0.6541, 0.3333, 0.964], ["Sc", 0.3566, 0.7501, 0.8883], ["Sc", 0.3744, 0.9835, 0.833], ["Sc", 0.9631, 0.4691, 0.7167], ["O", 0.3432, 0.8067, 0.7386], ["Sc", 0.3797, 0.3313, 0.7196], ["O", 0.475, 0.3654, 0.8574], ["O", 0.177, 0.9255, 0.7404], ["Sc", 0.7967, 0.0375, 0.7675], ["Ti", 0.9437, 0.5406, 0.7792], ["O", 0.5707, 0.4089, 0.7402], ["Sc", 0.5029, 0.172, 0.664], ["O", 0.6913, 0.9385, 0.8422], ["Sc", 0.6625, 0.491, 0.6594], ["O", 0.3376, 0.1694, 0.9589], ["Sc", 0.6357, 0.438, 0.8233], ["O", 0.0294, 0.8417, 0.6886], ["Sc", 0.0979, 0.0546, 0.7329], ["O", 0.8325, 0.5208, 0.6867], ["O", 0.9677, 0.7041, 0.7887], ["Ti", 0.9947, 0.3345, 0.6507], ["Sc", 0.5081, 0.9535, 0.7152], ["O", 0.9806, 0.7165, 0.8592], ["Sc", 0.5318, 0.6883, 0.6616], ["O", 0.3011, 0.0403, 0.7995], ["Sc", 0.649, 0.2716, 0.8824], ["Ti", 0.8633, 0.8572, 0.9401], ["O", 0.6964, 0.9918, 0.729], ["Sc", 0.67, 0.3034, 0.7544], ["O", 0.2646, 0.789, 0.8528], ["O", 0.3645, 0.6886, 0.6365], ["O", 0.8449, 0.5112, 0.7424], ["O", 0.6962, 0.8683, 0.7887], ["Sc", 0.8273, 0.7828, 0.7841], ["O", 0.6844, 0.671, 0.6847], ["O", 0.9477, 0.7748, 0.9122], ["O", 0.1948, 0.3502, 0.9607], ["Sc", 0.1488, 0.1857, 0.9333], ["Sc", 0.8158, 0.5945, 0.8865], ["O", 0.4644, 0.8046, 0.6837], ["Sc", 0.1718, 0.1569, 0.6572], ["O", 0.834, 0.1748, 0.8011], ["O", 0.5164, 0.5235, 0.638], ["O", 0.9655, 0.5014, 0.9073], ["O", 0.9455, 0.9896, 0.762], ["O", 0.4772, 0.99, 0.6367], ["Sc", 0.5323, 0.5381, 0.7715], ["O", 0.6902, 0.4247, 0.9125], ["O", 0.97, 0.3243, 0.6884], ["Sc", 0.0776, 0.6227, 0.8437], ["O", 0.0866, 0.5335, 0.7517], ["Sc", 0.5142, 0.3418, 0.938], ["O", 0.8607, 0.7054, 0.961], ["O", 0.2066, 0.1771, 0.6979], ["O", 0.3347, 0.6447, 0.9617], ["O", 0.6904, 0.8353, 0.6393], ["O", 0.1478, 0.3155, 0.6382], ["Sc", 0.2974, 0.6098, 0.7504], ["Sc", 0.0416, 0.6897, 0.9386], ["Ti", 0.1775, 0.8413, 0.7072], ["O", 0.0989, 0.4656, 0.8607], ["O", 0.1606, 0.269, 0.8157], ["O", 0.0027, 0.0121, 0.9588], ["O", 0.7062, 0.8584, 0.9593], ["Sc", 0.8168, 0.359, 0.9406], ["O", 0.8423, 0.6643, 0.6378], ["Sc", 0.354, 0.9536, 0.7684], ["O", 0.6437, 0.1208, 0.6873], ["Ti", 0.732, 0.1131, 0.8344], ["O", 0.8138, 0.1809, 0.9596], ["O", 0.8112, 0.9374, 0.9105], ["Ti", 0.8015, 0.1389, 0.7033], ["Sc", 0.6828, 0.0121, 0.9347], ["O", 0.4107, 0.6215, 0.7845], ["O", 0.669, 0.6211, 0.8074], ["O", 0.008, 0.9932, 0.6383], ["Sc", 0.033, 0.3301, 0.8239], ["O", 0.2512, 0.2117, 0.7531], ["O", 0.7188, 0.6854, 0.7509], ["Sc", 0.7291, 0.5755, 0.7197], ["O", 0.9812, 0.516, 0.9624], ["O", 0.5135, 0.3358, 0.6855], ["Sc", 0.4604, 0.522, 0.8777], ["O", 0.3557, 0.5848, 0.9068], ["Ti", 0.3428, 0.5102, 0.9431], ["Sc", 0.8565, 0.8714, 0.6673], ["O", 0.4661, 0.1665, 0.9065], ["O", 0.229, 0.8162, 0.9098], ["O", 0.8807, 0.2271, 0.8558], ["O", 0.5798, 0.1351, 0.8448], ["O", 0.4752, 0.3609, 0.7947], ["O", 0.1784, 0.0545, 0.9088], ["O", 0.3564, 0.3523, 0.9121], ["Sc", 0.3341, 0.198, 0.8822], ["O", 0.7577, 0.4012, 0.7916], ["O", 0.4708, 0.6914, 0.8563], ["O", 0.2539, 0.0355, 0.8564]]}, "structure_after_r2scan": {"lattice_angstrom": [[9.567, 5.524, 0.0], [-9.567, 5.524, 0.0], [0.0, 0.0, 46.852]], "sites_fractional": [["Ga", 0.0004, 0.4996, 0.5971], ["Ga", 0.1685, 0.828, 0.6005], ["Ga", 0.9985, 0.9932, 0.5986], ["Ga", 0.1668, 0.3302, 0.598], ["Ga", 0.3354, 0.6648, 0.5979], ["Ga", 0.338, 0.1635, 0.5992], ["Ga", 0.5002, 0.4991, 0.5989], ["Ga", 0.6706, 0.8317, 0.6005], ["Ga", 0.5, 0.9966, 0.5979], ["Ga", 0.6651, 0.3285, 0.5988], ["Ga", 0.8346, 0.6652, 0.5992], ["Ga", 0.8311, 0.1616, 0.5972], ["N", 0.1685, 0.664, 0.5847], ["N", 0.3319, 0.9949, 0.5852], ["N", 0.168, 0.1629, 0.586], ["N", 0.3325, 0.4966, 0.5852], ["N", 0.5049, 0.8324, 0.5852], ["N", 0.4999, 0.3321, 0.585], ["N", 0.669, 0.6659, 0.5852], ["N", 0.8342, 0.9965, 0.5851], ["N", 0.6652, 0.1632, 0.5848], ["N", 0.8318, 0.4969, 0.5853], ["N", 0.0031, 0.8288, 0.5856], ["N", 0.0004, 0.3314, 0.5847], ["Ga", 0.1672, 0.667, 0.5433], ["Ga", 0.3325, 0.999, 0.5437], ["Ga", 0.1671, 0.166, 0.5438], ["Ga", 0.3334, 0.4996, 0.5434], ["Ga", 0.5015, 0.8336, 0.5436], ["Ga", 0.4998, 0.3333, 0.5436], ["Ga", 0.6672, 0.667, 0.5438], ["Ga", 0.833, 0.9988, 0.5435], ["Ga", 0.6661, 0.1664, 0.5432], ["Ga", 0.8326, 0.4998, 0.5435], ["Ga", 0.0007, 0.8324, 0.5438], ["Ga", 0.0004, 0.3333, 0.5431], ["N", 0.0, 0.5, 0.5298], ["N", 0.1667, 0.8333, 0.5298], ["N", 0.0, 0.0, 0.5298], ["N", 0.1667, 0.3333, 0.5298], ["N", 0.3333, 0.6667, 0.5298], ["N", 0.3333, 0.1667, 0.5298], ["N", 0.5, 0.5, 0.5298], ["N", 0.6667, 0.8333, 0.5298], ["N", 0.5, 0.0, 0.5298], ["N", 0.6667, 0.3333, 0.5298], ["N", 0.8333, 0.6667, 0.5298], ["N", 0.8333, 0.1667, 0.5298], ["Ga", 0.0, 0.5, 0.488], ["Ga", 0.1667, 0.8333, 0.488], ["Ga", 0.0, 0.0, 0.488], ["Ga", 0.1667, 0.3333, 0.488], ["Ga", 0.3333, 0.6667, 0.488], ["Ga", 0.3333, 0.1667, 0.488], ["Ga", 0.5, 0.5, 0.488], ["Ga", 0.6667, 0.8333, 0.488], ["Ga", 0.5, 0.0, 0.488], ["Ga", 0.6667, 0.3333, 0.488], ["Ga", 0.8333, 0.6667, 0.488], ["Ga", 0.8333, 0.1667, 0.488], ["N", 0.1667, 0.6667, 0.4743], ["N", 0.3333, 1.0, 0.4743], ["N", 0.1667, 0.1667, 0.4743], ["N", 0.3333, 0.5, 0.4743], ["N", 0.5, 0.8333, 0.4743], ["N", 0.5, 0.3333, 0.4743], ["N", 0.6667, 0.6667, 0.4743], ["N", 0.8333, 1.0, 0.4743], ["N", 0.6667, 0.1667, 0.4743], ["N", 0.8333, 0.5, 0.4743], ["N", 0.0, 0.8333, 0.4743], ["N", 1.0, 0.3333, 0.4743], ["Ga", 0.1667, 0.6667, 0.4326], ["Ga", 0.3333, 1.0, 0.4326], ["Ga", 0.1667, 0.1667, 0.4326], ["Ga", 0.3333, 0.5, 0.4326], ["Ga", 0.5, 0.8333, 0.4326], ["Ga", 0.5, 0.3333, 0.4326], ["Ga", 0.6667, 0.6667, 0.4326], ["Ga", 0.8333, 1.0, 0.4326], ["Ga", 0.6667, 0.1667, 0.4326], ["Ga", 0.8333, 0.5, 0.4326], ["Ga", 0.0, 0.8333, 0.4326], ["Ga", 1.0, 0.3333, 0.4326], ["N", 0.0, 0.5, 0.4189], ["N", 0.1667, 0.8333, 0.4189], ["N", 0.0, 0.0, 0.4189], ["N", 0.1667, 0.3333, 0.4189], ["N", 0.3333, 0.6667, 0.4189], ["N", 0.3333, 0.1667, 0.4189], ["N", 0.5, 0.5, 0.4189], ["N", 0.6667, 0.8333, 0.4189], ["N", 0.5, 0.0, 0.4189], ["N", 0.6667, 0.3333, 0.4189], ["N", 0.8333, 0.6667, 0.4189], ["N", 0.8333, 0.1667, 0.4189], ["Ga", 0.0, 0.5, 0.3771], ["Ga", 0.1667, 0.8333, 0.3771], ["Ga", 0.0, 0.0, 0.3771], ["Ga", 0.1667, 0.3333, 0.3771], ["Ga", 0.3333, 0.6667, 0.3771], ["Ga", 0.3333, 0.1667, 0.3771], ["Ga", 0.5, 0.5, 0.3771], ["Ga", 0.6667, 0.8333, 0.3771], ["Ga", 0.5, 0.0, 0.3771], ["Ga", 0.6667, 0.3333, 0.3771], ["Ga", 0.8333, 0.6667, 0.3771], ["Ga", 0.8333, 0.1667, 0.3771], ["N", 0.1667, 0.6667, 0.3635], ["N", 0.3333, 1.0, 0.3635], ["N", 0.1667, 0.1667, 0.3635], ["N", 0.3333, 0.5, 0.3635], ["N", 0.5, 0.8333, 0.3635], ["N", 0.5, 0.3333, 0.3635], ["N", 0.6667, 0.6667, 0.3635], ["N", 0.8333, 1.0, 0.3635], ["N", 0.6667, 0.1667, 0.3635], ["N", 0.8333, 0.5, 0.3635], ["N", 0.0, 0.8333, 0.3635], ["N", 1.0, 0.3333, 0.3635], ["H", 0.3333, 1.0, 0.3417], ["H", 0.1667, 0.1667, 0.3417], ["H", 0.3333, 0.5, 0.3417], ["H", 0.5, 0.8333, 0.3417], ["H", 0.6667, 0.6667, 0.3417], ["H", 0.6667, 0.1667, 0.3417], ["H", 0.8333, 0.5, 0.3417], ["H", 0.0, 0.8333, 0.3417], ["H", 1.0, 0.3333, 0.3417], ["Ga", 0.9983, 0.5046, 0.9994], ["Ga", 0.1684, 0.84, 0.0024], ["Ga", 0.9989, 0.0019, 0.9999], ["Ga", 0.1673, 0.3374, 0.0008], ["Ga", 0.3341, 0.6689, 0.001], ["Ga", 0.3341, 0.1693, 0.9991], ["Ga", 0.4999, 0.5026, 0.0001], ["Ga", 0.6683, 0.8368, 0.9995], ["Ga", 0.5012, 0.0037, 0.9973], ["Ga", 0.6642, 0.3333, 0.0023], ["Ga", 0.8334, 0.6709, 0.0007], ["Ga", 0.8305, 0.1694, 0.999], ["N", 0.1665, 0.6693, 0.0136], ["N", 0.3381, 0.0059, 0.0137], ["N", 0.1663, 0.1683, 0.0129], ["N", 0.3341, 0.5017, 0.0146], ["N", 0.5016, 0.8375, 0.0127], ["N", 0.4971, 0.3358, 0.014], ["N", 0.6653, 0.6691, 0.0134], ["N", 0.8345, 0.0047, 0.0134], ["N", 0.6643, 0.1659, 0.0142], ["N", 0.8323, 0.5036, 0.0142], ["N", 1.0, 0.8382, 0.0147], ["N", 0.9995, 0.3373, 0.0127], ["Ga", 0.1664, 0.6664, 0.0554], ["Ga", 0.3354, 0.0016, 0.0552], ["Ga", 0.1667, 0.1665, 0.055], ["Ga", 0.3337, 0.5001, 0.0557], ["Ga", 0.5007, 0.8348, 0.0547], ["Ga", 0.4991, 0.3336, 0.0554], ["Ga", 0.6663, 0.667, 0.0552], ["Ga", 0.8336, 0.0009, 0.055], ["Ga", 0.6659, 0.1655, 0.0553], ["Ga", 0.8335, 0.5007, 0.0555], ["Ga", 0.9997, 0.8342, 0.0558], ["Ga", 0.9994, 0.3337, 0.0549], ["N", 0.0, 0.5, 0.0691], ["N", 0.1667, 0.8333, 0.0691], ["N", 0.0, 0.0, 0.0691], ["N", 0.1667, 0.3333, 0.0691], ["N", 0.3333, 0.6667, 0.0691], ["N", 0.3333, 0.1667, 0.0691], ["N", 0.5, 0.5, 0.0691], ["N", 0.6667, 0.8333, 0.0691], ["N", 0.5, 0.0, 0.0691], ["N", 0.6667, 0.3333, 0.0691], ["N", 0.8333, 0.6667, 0.0691], ["N", 0.8333, 0.1667, 0.0691], ["Ga", 0.0, 0.5, 0.1109], ["Ga", 0.1667, 0.8333, 0.1109], ["Ga", 0.0, 0.0, 0.1109], ["Ga", 0.1667, 0.3333, 0.1109], ["Ga", 0.3333, 0.6667, 0.1109], ["Ga", 0.3333, 0.1667, 0.1109], ["Ga", 0.5, 0.5, 0.1109], ["Ga", 0.6667, 0.8333, 0.1109], ["Ga", 0.5, 0.0, 0.1109], ["Ga", 0.6667, 0.3333, 0.1109], ["Ga", 0.8333, 0.6667, 0.1109], ["Ga", 0.8333, 0.1667, 0.1109], ["N", 0.1667, 0.6667, 0.1245], ["N", 0.3333, 1.0, 0.1245], ["N", 0.1667, 0.1667, 0.1245], ["N", 0.3333, 0.5, 0.1245], ["N", 0.5, 0.8333, 0.1245], ["N", 0.5, 0.3333, 0.1245], ["N", 0.6667, 0.6667, 0.1245], ["N", 0.8333, 1.0, 0.1245], ["N", 0.6667, 0.1667, 0.1245], ["N", 0.8333, 0.5, 0.1245], ["N", 0.0, 0.8333, 0.1245], ["N", 1.0, 0.3333, 0.1245], ["Ga", 0.1667, 0.6667, 0.1663], ["Ga", 0.3333, 1.0, 0.1663], ["Ga", 0.1667, 0.1667, 0.1663], ["Ga", 0.3333, 0.5, 0.1663], ["Ga", 0.5, 0.8333, 0.1663], ["Ga", 0.5, 0.3333, 0.1663], ["Ga", 0.6667, 0.6667, 0.1663], ["Ga", 0.8333, 1.0, 0.1663], ["Ga", 0.6667, 0.1667, 0.1663], ["Ga", 0.8333, 0.5, 0.1663], ["Ga", 0.0, 0.8333, 0.1663], ["Ga", 1.0, 0.3333, 0.1663], ["N", 0.0, 0.5, 0.18], ["N", 0.1667, 0.8333, 0.18], ["N", 0.0, 0.0, 0.18], ["N", 0.1667, 0.3333, 0.18], ["N", 0.3333, 0.6667, 0.18], ["N", 0.3333, 0.1667, 0.18], ["N", 0.5, 0.5, 0.18], ["N", 0.6667, 0.8333, 0.18], ["N", 0.5, 0.0, 0.18], ["N", 0.6667, 0.3333, 0.18], ["N", 0.8333, 0.6667, 0.18], ["N", 0.8333, 0.1667, 0.18], ["Ga", 0.0, 0.5, 0.2217], ["Ga", 0.1667, 0.8333, 0.2217], ["Ga", 0.0, 0.0, 0.2217], ["Ga", 0.1667, 0.3333, 0.2217], ["Ga", 0.3333, 0.6667, 0.2217], ["Ga", 0.3333, 0.1667, 0.2217], ["Ga", 0.5, 0.5, 0.2217], ["Ga", 0.6667, 0.8333, 0.2217], ["Ga", 0.5, 0.0, 0.2217], ["Ga", 0.6667, 0.3333, 0.2217], ["Ga", 0.8333, 0.6667, 0.2217], ["Ga", 0.8333, 0.1667, 0.2217], ["N", 0.1667, 0.6667, 0.2354], ["N", 0.3333, 1.0, 0.2354], ["N", 0.1667, 0.1667, 0.2354], ["N", 0.3333, 0.5, 0.2354], ["N", 0.5, 0.8333, 0.2354], ["N", 0.5, 0.3333, 0.2354], ["N", 0.6667, 0.6667, 0.2354], ["N", 0.8333, 1.0, 0.2354], ["N", 0.6667, 0.1667, 0.2354], ["N", 0.8333, 0.5, 0.2354], ["N", 0.0, 0.8333, 0.2354], ["N", 1.0, 0.3333, 0.2354], ["H", 0.3333, 1.0, 0.2572], ["H", 0.1667, 0.1667, 0.2572], ["H", 0.3333, 0.5, 0.2572], ["H", 0.5, 0.8333, 0.2572], ["H", 0.6667, 0.6667, 0.2572], ["H", 0.6667, 0.1667, 0.2572], ["H", 0.8333, 0.5, 0.2572], ["H", 0.0, 0.8333, 0.2572], ["H", 1.0, 0.3333, 0.2572], ["O", 0.1754, 0.7907, 0.6396], ["O", 0.5259, 0.8859, 0.9019], ["O", 0.4948, 0.9972, 0.9573], ["O", 0.0459, 0.2387, 0.907], ["O", 0.3307, 0.9445, 0.6883], ["Sc", 0.5012, 0.7496, 0.8118], ["Ti", 0.9613, 0.3101, 0.8867], ["Sc", 0.6389, 0.8225, 0.8791], ["O", 0.8394, 0.1766, 0.6362], ["O", 0.1699, 0.8565, 0.9636], ["O", 0.891, 0.0083, 0.6937], ["O", 0.488, 0.4931, 0.9597], ["Sc", 0.1029, 0.859, 0.8824], ["Sc", 0.3247, 0.9962, 0.9366], ["O", 0.9879, 0.4904, 0.8126], ["O", 0.643, 0.3184, 0.6377], ["O", 0.8641, 0.2134, 0.7354], ["Sc", 0.2308, 0.1751, 0.7918], ["O", 0.7019, 0.424, 0.8572], ["O", 0.9969, 0.4895, 0.6372], ["O", 0.0987, 0.632, 0.6988], ["O", 0.6232, 0.6301, 0.8851], ["Sc", 0.9881, 0.643, 0.6641], ["O", 0.3367, 0.1554, 0.6387], ["Ti", 0.3543, 0.8336, 0.6564], ["O", 0.4129, 0.8744, 0.8037], ["O", 0.4911, 0.0774, 0.7508], ["O", 0.7595, 0.1996, 0.9073], ["O", 0.3298, 0.4785, 0.7317], ["O", 0.6517, 0.3277, 0.9637], ["Sc", 0.3347, 0.7417, 0.8904], ["Sc", 0.3391, 0.9555, 0.8336], ["Sc", 0.9216, 0.4306, 0.7187], ["O", 0.3123, 0.7899, 0.7372], ["Sc", 0.3296, 0.3063, 0.7186], ["O", 0.4138, 0.3542, 0.8542], ["O", 0.1531, 0.9043, 0.7409], ["Sc", 0.787, 0.0352, 0.7646], ["Ti", 0.8881, 0.5071, 0.7814], ["O", 0.5069, 0.3757, 0.7406], ["Sc", 0.5083, 0.1728, 0.6655], ["O", 0.6696, 0.9205, 0.8415], ["Sc", 0.6561, 0.4886, 0.6583], ["O", 0.3352, 0.1691, 0.9591], ["Sc", 0.5803, 0.4288, 0.8246], ["O", 0.0202, 0.8241, 0.6896], ["Sc", 0.0537, 0.0133, 0.7271], ["O", 0.8193, 0.5076, 0.6888], ["O", 0.9049, 0.6708, 0.784], ["Ti", 0.9854, 0.3257, 0.6503], ["Sc", 0.4958, 0.9487, 0.7161], ["O", 0.9503, 0.6899, 0.8611], ["Sc", 0.5253, 0.6839, 0.6621], ["O", 0.27, 0.0162, 0.7995], ["Sc", 0.6447, 0.2541, 0.8815], ["Ti", 0.8489, 0.8552, 0.94], ["O", 0.6735, 0.9616, 0.7274], ["Sc", 0.5798, 0.279, 0.7649], ["O", 0.222, 0.7645, 0.8569], ["O", 0.3619, 0.6864, 0.6368], ["O", 0.7683, 0.4229, 0.7441], ["O", 0.666, 0.8606, 0.786], ["Sc", 0.778, 0.7603, 0.7793], ["O", 0.6714, 0.6552, 0.6846], ["O", 0.9272, 0.7682, 0.9123], ["O", 0.1871, 0.3458, 0.961], ["Sc", 0.1469, 0.1778, 0.934], ["Sc", 0.7784, 0.5832, 0.8861], ["O", 0.4557, 0.7984, 0.6841], ["Sc", 0.1662, 0.1455, 0.6544], ["O", 0.7936, 0.1588, 0.7991], ["O", 0.5092, 0.5186, 0.6377], ["O", 0.9598, 0.471, 0.8974], ["O", 0.9111, 0.9522, 0.7588], ["O", 0.4784, 0.9908, 0.6376], ["Sc", 0.4778, 0.5129, 0.7688], ["O", 0.6956, 0.4169, 0.9134], ["O", 0.95, 0.3101, 0.6872], ["Sc", 0.0391, 0.5765, 0.8523], ["O", 0.0373, 0.5125, 0.7544], ["Sc", 0.5121, 0.3382, 0.9371], ["O", 0.8551, 0.708, 0.9622], ["O", 0.1867, 0.1511, 0.6947], ["O", 0.3356, 0.6412, 0.9625], ["O", 0.6875, 0.8278, 0.64], ["O", 0.142, 0.3094, 0.6384], ["Sc", 0.2492, 0.5877, 0.7493], ["Sc", 0.0278, 0.7015, 0.9407], ["Ti", 0.1699, 0.8193, 0.7098], ["O", 0.0854, 0.4104, 0.857], ["O", 0.1025, 0.2303, 0.8072], ["O", 0.993, 0.0085, 0.9589], ["O", 0.6972, 0.8566, 0.9603], ["Sc", 0.8128, 0.3494, 0.9395], ["O", 0.8413, 0.6614, 0.639], ["Sc", 0.3247, 0.9257, 0.7697], ["O", 0.6358, 0.1186, 0.6906], ["Ti", 0.6896, 0.0858, 0.8316], ["O", 0.8078, 0.177, 0.9604], ["O", 0.7887, 0.9243, 0.9103], ["Ti", 0.7963, 0.1088, 0.7035], ["Sc", 0.6713, 0.009, 0.9343], ["O", 0.3658, 0.6052, 0.7827], ["O", 0.6017, 0.6077, 0.8066], ["O", 0.9996, 0.9808, 0.6378], ["Sc", 0.9899, 0.3046, 0.8199], ["O", 0.2059, 0.1768, 0.7497], ["O", 0.6643, 0.6394, 0.7485], ["Sc", 0.6777, 0.5182, 0.7185], ["O", 0.9767, 0.517, 0.9602], ["O", 0.5188, 0.3417, 0.6867], ["Sc", 0.4158, 0.5072, 0.8772], ["O", 0.3192, 0.5676, 0.9076], ["Ti", 0.3341, 0.5028, 0.9434], ["Sc", 0.852, 0.8461, 0.6671], ["O", 0.4625, 0.1684, 0.9054], ["O", 0.2084, 0.8064, 0.9122], ["O", 0.8313, 0.2117, 0.854], ["O", 0.5432, 0.1078, 0.8461], ["O", 0.4372, 0.3259, 0.7922], ["O", 0.1776, 0.0424, 0.9108], ["O", 0.3461, 0.3447, 0.9128], ["Sc", 0.3188, 0.1872, 0.8817], ["O", 0.7063, 0.3858, 0.7973], ["O", 0.4403, 0.6851, 0.8577], ["O", 0.2288, 0.0201, 0.857]]}, "definitions": "The barrier for holes is the channel's valence edge less the insulator's, and that for electrons is the insulator's conduction edge less the channel's. By our own rule, the glass's valence edge passes over one filled level for every 20 anions, which in oxides usually puts it 0.2 to 0.7 eV under the highest, and with nitrogen can put it further. Its conduction edge passes over up to as many empty levels that are spread over fewer than ten atoms.", "run_times": ["r²SCAN and HSE06 on the channel's crystal (4 atoms): 11 s on 16 vCPUs (Intel Xeon).", "melt, quench and vibrations of the glass with PET-MAD, 6 runs (104 atoms): 1,713 to 5,032 s each on 4 vCPUs (AMD EPYC).", "r²SCAN relaxation of the glass in the DFT code, 6 runs (104 atoms): 136 to 363 s each on 16 vCPUs (AMD EPYC).", "levels of the glass in the DFT code, once with HSE06 and twice with dielectric-dependent PBE0, 6 runs (104 atoms): 237 to 515 s each on 16 vCPUs (AMD EPYC, Intel Xeon).", "melt and quench of the insulator on the channel with PET-MAD, 10 runs (294 atoms): 732 to 5,197 s each on 16 vCPUs (AMD EPYC, Intel Xeon).", "r²SCAN relaxation of the stack in the DFT code, 10 runs (384 atoms): 395 to 773 s each on 16 vCPUs (AMD EPYC, Intel Xeon)."]}